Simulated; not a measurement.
{"formula": "Na2Sc2TiS6", "space_group": "C2/m", "property": "effective masses", "method": {"name": "r²SCAN without spin–orbit coupling or phonons, as the bare bands' conductivity masses, averaged over each edge's carriers at 300 K", "program": "The DFT code and BoltzTraP2 26.3.1", "known_error": "In our tests against HSE06 with spin–orbit coupling, r²SCAN's mean masses were 8% off for the electrons of 12 semiconductors and 13% off for the holes of nine, which were mostly too light."}, "notes": ["A carrier's mass is the harmonic mean over directions.", "The distance to the next band is the least at one k-point, among the states within 0.1 eV of the edge.", "Coordinates of k are in the reciprocal axes of the conventional cell.", "The remaining notes are on the crystal's structure and ground state.", "The gap in r²SCAN is typically 20 to 30% too narrow, by our tests."], "caution": "Some of these results are doubtful; see the notes after them.", "structure": {"cell": {"a": 6.355, "b": 10.924, "c": 7.009, "beta": 107.79}, "sites": [["Na", "4g", 0, 0.1697, 0], ["Sc", "4h", 0, 0.3331, 0.5], ["Ti", "2c", 0, 0, 0.5], ["S", "4i", 0.2467, 0, 0.2905], ["S", "8j", 0.2311, 0.1598, 0.711]], "relaxed_in": "r²SCAN", "starting_structure": "a calculated one from the Alexandria database"}, "values": {"electron_mass_mₑ": 1.4, "electron_masses_by_direction_mₑ": {"along a": 1.1, "along b": 1.2, "normal to the ab plane": 3.1}, "electron_density_of_states_mass_mₑ": 3.3, "effective_density_of_conduction_states_at_300_K_per_cm3": 1.5e+20, "conduction_bottom_at": "zone-boundary point k = (0.5, 0.5, −0.5)", "distance_to_the_next_conduction_band_eV": 0.06, "hole_mass_mₑ": 0.61, "hole_masses_by_direction_mₑ": {"along b": 0.37, "along a": 0.47, "normal to the ab plane": 14}, "hole_density_of_states_mass_mₑ": 1.4, "effective_density_of_valence_states_at_300_K_per_cm3": 4e+19, "valence_top_at": "Γ", "distance_to_the_next_valence_band_eV": 0.02}, "ground_state": {"method": "r²SCAN", "program": "dft", "energy_above_hull_meV_per_atom": 18, "magnetic_order": "none"}, "notes_on_the_results": {"notes": ["HSE06 puts the conduction bottom at zone-boundary point k = (0, 1, 0), so the electrons' masses may differ from these."]}, "run_times": {"this_property": ["r²SCAN single point with band energies (11 atoms, 45 k-points, bands at 77 k-points): 9 s on 4 vCPUs (AMD EPYC).", "r²SCAN single point with band energies, 4 runs (11 atoms, 45 k-points): from 9 s (bands at 320 k-points) to 16 s (bands at 257 k-points) on 16 vCPUs, summing to 55 s.", "BoltzTraP2, band interpolation and Boltzmann transport (11 atoms, 5 bands, 582 irreducible k-points): 7 s on 4 vCPUs (AMD EPYC).", "Together these used 16 vCPU-minutes."]}}